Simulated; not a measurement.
{"formula": "Ni4Ge3Si", "space_group": "P2_1/m", "property": "electric field gradients and quadrupole couplings", "method": {"name": "r²SCAN", "program": "our DFT code", "known_error": "In our tests on 74 crystals, 83 quadrupole couplings of various elements lay typically 10% from the measured ones, and within 25% four times in five, though small ones can be far off."}, "notes": ["The gradients are for atoms at rest. Vzz is the tensor's principal value of largest size. A coupling is the size of eQVzz/h, for the isotope's tabulated quadrupole moment Q (Stone, IAEA, INDC(NDS)-0833, 2021). A site's number counts its element's sites in the structure's order.", "The gradient at Ni1, Ni2, Ni3 and Ni4 is less sure than the known error says. In our repeats of gradients over 0.3 × 10²¹ V/m² that passed our other checks, our DFT code's and VASP's sizes differed by over a quarter at 17 of 48 sites of Ni and 12 of 44 of Ir, against 4% of all others."], "caution": "Some of these results are doubtful; see the notes after them.", "values": {"sites": {"Ni1": {"Vzz_1e21_V_per_m2": -1.56, "asymmetry": 0.41, "isotope": "61Ni", "quadrupole_coupling_size_MHz": 6.12, "highest_NQR_line_MHz": 3.15}, "Ni2": {"Vzz_1e21_V_per_m2": -1.23, "asymmetry": 0.36, "isotope": "61Ni", "quadrupole_coupling_size_MHz": 4.83, "highest_NQR_line_MHz": 2.47}, "Ni3": {"Vzz_1e21_V_per_m2": 1.04, "asymmetry": 0.93, "isotope": "61Ni", "quadrupole_coupling_size_MHz": 4.08, "highest_NQR_line_MHz": 2.31}, "Ni4": {"Vzz_1e21_V_per_m2": -1.83, "asymmetry": 0.1, "isotope": "61Ni", "quadrupole_coupling_size_MHz": 7.16, "highest_NQR_line_MHz": 3.59}, "Ge1": {"Vzz_1e21_V_per_m2": 6.25, "asymmetry": 0.91, "Vzz_axis": "at 87° to its shortest bond (to Ni)", "isotope": "73Ge", "quadrupole_coupling_size_MHz": 29.6, "highest_NQR_line_MHz": 4.59}, "Ge2": {"Vzz_1e21_V_per_m2": -6.2, "asymmetry": 0.93, "Vzz_axis": "towards a neighbouring Ni", "isotope": "73Ge", "quadrupole_coupling_size_MHz": 29.4, "highest_NQR_line_MHz": 4.53}, "Ge3": {"Vzz_1e21_V_per_m2": -5.7, "asymmetry": 0.81, "Vzz_axis": "towards a neighbouring Ni", "isotope": "73Ge", "quadrupole_coupling_size_MHz": 27.0, "highest_NQR_line_MHz": 4.25}, "Si": {"Vzz_1e21_V_per_m2": 2.4, "asymmetry": 0.93}}}, "structure": {"cell": {"a": 5.28, "b": 3.406, "c": 11.514, "beta": 90.03}, "sites": [["Ni", "2e", 0.001, 0.25, 0.0984], ["Ni", "2e", 0.482, 0.25, 0.1567], ["Ni", "2e", 0.502, 0.25, 0.6577], ["Ni", "2e", 0.9933, 0.25, 0.5986], ["Ge", "2e", 0.3103, 0.25, 0.4579], ["Ge", "2e", 0.3122, 0.25, 0.9554], ["Ge", "2e", 0.8114, 0.25, 0.2903], ["Si", "2e", 0.8144, 0.25, 0.7921]], "relaxed_in": "r²SCAN", "starting_structure": "an ordered model of a disordered alloy, made by putting other elements into a structure from the Materials Project or the Crystallography Open Database and relaxing it with the learned potential PET-OMat"}, "ground_state": {"method": "r²SCAN", "program": "our DFT code", "energy_above_hull_meV_per_atom": 21, "magnetic_order": "none"}, "notes_on_the_results": {"notes": ["By Löwdin's projections, Ge1's p orbital along the axis of Vzz holds 0.91 electrons, and the two across it 1.00 each on average; Ge2's p orbital along the axis of Vzz holds 1.05 electrons, and the two across it 0.94 each on average; Ge3's p orbital along the axis of Vzz holds 1.04 electrons, and the two across it 0.95 each on average. These counts move charge from anions to cations, so they compare only between sites with like neighbours, and to about 0.03 electron. In our tests an imbalance of under 0.2 electron followed the gradient poorly.", "At Ni1, Ni2, Ni3, Ni4 and Si, a coarser mesh of k-points may change the gradient by up to a quarter, or by 0.04 × 10²¹ V/m² where it is small.", "Where the asymmetry is near 1, Vzz's sign and axis say little."]}, "run_times": {"this_property": ["Our DFT code, r²SCAN single point with electric field gradients, 2 runs (16 atoms): 40 s (864 k-points) and 59 s (420 k-points) on 16 vCPUs.", "Our DFT code, r²SCAN single point (16 atoms, 420 k-points): 24 s on 16 vCPUs (AMD EPYC).", "Together these used 33 vCPU-minutes."]}}